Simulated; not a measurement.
{"formula": "Ti3VPt12", "space_group": "P4/mmm", "property": "electric field gradients and quadrupole couplings", "method": {"name": "r²SCAN", "program": "dft", "known_error": "These runs use the DFT code's usual PAW data, as the ground state did."}, "notes": ["The gradients are for atoms at rest. Vzz is the tensor's principal value of largest size. A coupling is the size of eQVzz/h, for the isotope's tabulated quadrupole moment Q (Stone, IAEA, INDC(NDS)-0833, 2021). A site's number counts its element's sites in the structure's order.", "Spin–orbit coupling is left out, which can move the gradients at and beside Pt. In our tests it moved some heavy elements' by next to nothing, and Bi's in Bi₂Se₃ by over half.", "The gradients are those of the magnetic state, whose order, uneven filling of the orbitals or slight distortion can give a site a gradient or an asymmetry that the structure's symmetry forbids. Where it makes a site's atoms differ, the largest is given. An NQR line leaves out the hyperfine field of that order, which would split it.", "The remaining notes are on the crystal's structure and ground state.", "r²SCAN can give a metal moments that are too large, or that the real one lacks, and can choose the wrong order."], "caution": "Some of these results are doubtful; see the notes after them.", "values": {"sites": {"Ti1": {"Vzz_1e21_V_per_m2": -0.06, "asymmetry": 0.0, "isotope": "49Ti", "quadrupole_coupling_size_MHz": 0.342, "highest_NQR_line_MHz": 0.073}, "Ti2": {"Vzz_1e21_V_per_m2": -0.05, "asymmetry": 0.0, "isotope": "49Ti", "quadrupole_coupling_size_MHz": 0.285, "highest_NQR_line_MHz": 0.061}, "V": {"Vzz_1e21_V_per_m2": 1.52, "asymmetry": 0.0, "isotope": "51V", "quadrupole_coupling_size_MHz": 1.91, "highest_NQR_line_MHz": 0.409}, "Pt1": {"Vzz_1e21_V_per_m2": -7.43, "asymmetry": 0.0, "Vzz_axis": "along c"}, "Pt2": {"Vzz_1e21_V_per_m2": -2.7, "asymmetry": 0.0, "Vzz_axis": "along c"}, "Pt3": {"Vzz_1e21_V_per_m2": -7.66, "asymmetry": 0.0, "Vzz_axis": "along c"}, "Pt4": {"Vzz_1e21_V_per_m2": -7.77, "asymmetry": 0.05, "Vzz_axis": "at right angles to c"}, "Pt5": {"Vzz_1e21_V_per_m2": -5.36, "asymmetry": 0.11, "Vzz_axis": "at right angles to c"}}}, "structure": {"cell": {"a": 3.917, "c": 15.672}, "sites": [["Ti", "1a", 0, 0, 0], ["Ti", "2g", 0, 0, 0.2523], ["V", "1b", 0, 0, 0.5], ["Pt", "1c", 0.5, 0.5, 0], ["Pt", "1d", 0.5, 0.5, 0.5], ["Pt", "2h", 0.5, 0.5, 0.2494], ["Pt", "4i", 0, 0.5, 0.1246], ["Pt", "4i", 0, 0.5, 0.3739]], "relaxed_in": "r²SCAN", "starting_structure": "a calculated one from the Alexandria database"}, "ground_state": {"method": "r²SCAN", "program": "dft", "energy_above_hull_meV_per_atom": 0, "magnetic_order": "ferromagnetic", "kind_of_order_is_decided_in_this_method": false}, "notes_on_the_results": {"notes": ["At Pt2, a coarser mesh of k-points changes the gradient by 9%.", "At Pt5, a coarser mesh of k-points changes the gradient by 5%.", "By Löwdin's projections in the DFT code, Pt1's d orbitals hold 8.96 electrons, and dxy + dx²−y² − (dxz + dyz)/2 − dz² is 0.00, with z along the axis of Vzz; Pt3's d orbitals hold 8.96 electrons, and dxy + dx²−y² − (dxz + dyz)/2 − dz² is +0.01, with z along the axis of Vzz; Pt4's d orbitals hold 8.97 electrons, and dxy + dx²−y² − (dxz + dyz)/2 − dz² is +0.01, with z along the axis of Vzz. These counts move charge from anions to cations, so they compare only between sites with like neighbours, and to about 0.03 electron. A positive imbalance makes Vzz more positive, but uneven p orbitals, which aren't counted, often outweigh it.", "The gradient at Pt1, Pt2, Pt3, Pt4 and Pt5 is what is left of large parts that cancel.", "At Ti1, Ti2 and V, a coarser mesh of k-points may change the gradient by up to a quarter, or by 0.04 × 10²¹ V/m² where it is small.", "We haven't compared a gradient at Pt1, Pt2, Pt3, Pt4 and Pt5 with measurement, so the known error doesn't cover it.", "The remaining notes are on the crystal's structure and ground state.", "The magnetic order is undecided, since the lowest states are too close to rank with confidence."]}, "run_times": {"this_property": ["r²SCAN single point with electric field gradients (16 atoms, 768 k-points, spin-polarised): 70 s on 16 vCPUs (Intel Xeon).", "r²SCAN single point with electric field gradients on a coarser k-mesh as a check (16 atoms, 392 k-points, spin-polarised): 2.7 min on 4 vCPUs (Intel Xeon).", "r²SCAN single point (16 atoms, 1,152 k-points, spin-polarised): 2.8 min on 16 vCPUs (Intel Xeon).", "Together these used 75 vCPU-minutes."]}}